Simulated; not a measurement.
{"material": "amorphous Mg₀.₆Hf₀.₄O₁.₄ on SiGe", "family": "amorphous insulators on silicon, germanium and other cubic channels", "design": {"channel": "SiGe", "host": "Mg", "guest": "Hf", "share": 0.4, "nitrogen": 0}, "what": "one cell of amorphous Mg₀.₆Hf₀.₄O₁.₄", "formula": "Hf19Mg28O66", "method": "Quenched from the melt with the learned potential PET-MAD, which also gave the vibrations, and relaxed with its cell in r²SCAN (our DFT code). The gap with vibrations is from one snapshot, so its difference from the gap at rest is noisy. A gap is at Γ. It passes over one filled level for every 20 anions, and up to as many empty ones that are spread over fewer than ten atoms. The optical permittivity is from r²SCAN in VASP.", "check_against_measurements": {"summary": "This method failed its check, against internal photoemission from one group on 12 channels and photoemission from seven groups on silicon. Between channels, a change in the insulator's conduction edge over the channel's valence edge was 0.68 eV off (root mean square), where 0.5 was allowed and predicting no change gives 0.70. A change of insulator was 0.69 eV off for electrons, against 0.64, and 0.87 for holes, against 0.92. Without silica, both were about twice as far off as predicting no change. Against internal photoemission, the conduction edges of insulators other than silica lay 0.5 eV too low on silicon, on average, and 0.5 eV too high on germanium. Barriers for holes were 0.7 eV too high on average, and Al₂O₃'s and HfO₂'s on silicon 0.9 to 2.3 eV too high. Nine of the alloy channels weren't compared, SiGe among them. The channel's gap, which the barrier for electrons subtracts, is unchecked, as are the density, the permittivity and the bonds.", "properties": {}}, "caveats": ["By our own rule, a cell is partly crystallised if its cations' strongest Bragg peak is over half a perfect crystal's. Glassy ones have 0.15 to 0.4 of it, and some lie between.", "The hybrid's gaps of these glasses can miss those of real films by about 2 eV either way. Silica's is 9.9 eV against a measured 8.9 (Afanas'ev and Stesmans, 2000)."], "quench_ps": 14.1, "partly_crystallised": false, "density_g_cm3": 6.059, "optical_permittivity_zz": 3.376, "gap_ev": {"r2scan": 4.19, "hse06": 5.183, "dielectric_dependent_pbe0": 6.355, "dielectric_dependent_pbe0_with_vibrations": 6.266}, "cations": {"Hf": {"anions_around": 6.263, "median_bond_angstrom": 2.103}, "Mg": {"anions_around": 4.571, "median_bond_angstrom": 2.006}}, "largest_force_left_ev_angstrom": 0.047, "structure_from_learned_potential": {"lattice_angstrom": [[11.207, 0.0, 0.0], [0.0, 11.207, 0.0], [0.0, 0.0, 11.207]], "sites_fractional": [["O", 0.7405, 0.2285, 0.7455], ["O", 0.5669, 0.3894, 0.8543], ["O", 0.4968, 0.284, 0.6406], ["O", 0.3835, 0.5323, 0.8721], ["Mg", 0.3903, 0.6848, 0.9419], ["Mg", 0.8256, 0.2784, 0.6021], ["Hf", 0.1253, 0.0415, 0.6837], ["Mg", 0.4208, 0.4345, 0.7391], ["O", 0.9425, 0.0035, 0.1407], ["Mg", 0.5217, 0.6668, 0.5297], ["O", 0.7839, 0.2303, 0.1987], ["Mg", 0.8811, 0.7926, 0.8082], ["Mg", 0.7101, 0.4121, 0.7623], ["O", 0.657, 0.1469, 0.9523], ["O", 0.9569, 0.3892, 0.6273], ["Mg", 0.4439, 0.2359, 0.3045], ["Hf", 0.2618, 0.8235, 0.3698], ["O", 0.7976, 0.7126, 0.9479], ["O", 0.9181, 0.6748, 0.674], ["Hf", 0.2507, 0.2149, 0.881], ["O", 0.8982, 0.4516, 0.3386], ["Hf", 0.7777, 0.0896, 0.0757], ["O", 0.5335, 0.0152, 0.7606], ["Hf", 0.1128, 0.5135, 0.0047], ["O", 0.1851, 0.8707, 0.5246], ["O", 0.2653, 0.0467, 0.8077], ["Hf", 0.5416, 0.3945, 0.4984], ["Mg", 0.0251, 0.4078, 0.4595], ["O", 0.1814, 0.3855, 0.5352], ["O", 0.0384, 0.6413, 0.8891], ["O", 0.5936, 0.7874, 0.2593], ["O", 0.4123, 0.8088, 0.5012], ["O", 0.4981, 0.8104, 0.9825], ["Hf", 0.9614, 0.6308, 0.301], ["O", 0.2167, 0.6478, 0.6152], ["O", 0.9325, 0.8352, 0.4836], ["O", 0.8981, 0.1328, 0.9448], ["O", 0.4473, 0.5643, 0.1099], ["O", 0.4295, 0.2221, 0.9132], ["Mg", 0.8337, 0.0779, 0.791], ["Mg", 0.32, 0.2619, 0.5719], ["Mg", 0.5713, 0.6113, 0.2303], ["O", 0.1811, 0.9114, 0.0362], ["Mg", 0.2928, 0.6032, 0.1812], ["O", 0.0786, 0.4192, 0.8527], ["O", 0.3823, 0.3501, 0.4235], ["O", 0.9499, 0.0802, 0.6564], ["O", 0.3831, 0.9007, 0.2534], ["Mg", 0.4077, 0.9434, 0.8755], ["O", 0.8117, 0.6597, 0.4086], ["Mg", 0.1129, 0.3404, 0.6947], ["Hf", 0.569, 0.1891, 0.7921], ["Mg", 0.9649, 0.2928, 0.9096], ["O", 0.0952, 0.852, 0.7254], ["O", 0.9663, 0.5762, 0.1163], ["O", 0.7969, 0.9854, 0.3304], ["O", 0.6791, 0.8889, 0.4983], ["Mg", 0.8697, 0.8341, 0.0584], ["Hf", 0.0586, 0.7386, 0.5753], ["O", 0.584, 0.5497, 0.4007], ["Mg", 0.5156, 0.1611, 0.0545], ["Mg", 0.5188, 0.9137, 0.4076], ["O", 0.7212, 0.921, 0.0573], ["Hf", 0.8182, 0.5598, 0.0163], ["O", 0.9787, 0.8814, 0.9258], ["O", 0.6975, 0.5158, 0.1389], ["O", 0.2657, 0.3672, 0.0087], ["Mg", 0.7571, 0.501, 0.4296], ["O", 0.1667, 0.98, 0.2943], ["O", 0.1778, 0.4778, 0.1892], ["O", 0.0964, 0.7655, 0.3039], ["Mg", 0.04, 0.0321, 0.998], ["Hf", 0.6821, 0.1299, 0.3452], ["O", 0.8382, 0.4503, 0.8763], ["O", 0.9907, 0.051, 0.4261], ["Hf", 0.8478, 0.9948, 0.5294], ["O", 0.1728, 0.1482, 0.0447], ["O", 0.5189, 0.0894, 0.3946], ["O", 0.2933, 0.1778, 0.2414], ["O", 0.3109, 0.7991, 0.8243], ["Hf", 0.1765, 0.2995, 0.167], ["Hf", 0.5532, 0.8976, 0.1197], ["Mg", 0.781, 0.7311, 0.5725], ["Hf", 0.2729, 0.0158, 0.1475], ["Hf", 0.2659, 0.5319, 0.49], ["Hf", 0.4445, 0.4205, 0.9945], ["O", 0.5007, 0.3111, 0.1396], ["O", 0.8819, 0.78, 0.2252], ["O", 0.0183, 0.342, 0.0749], ["Mg", 0.6586, 0.3567, 0.193], ["Hf", 0.1421, 0.7914, 0.9042], ["O", 0.7662, 0.1542, 0.5009], ["O", 0.6295, 0.7103, 0.6539], ["Mg", 0.9285, 0.3217, 0.2286], ["O", 0.6208, 0.3085, 0.3571], ["O", 0.7955, 0.9193, 0.7087], ["O", 0.2248, 0.6612, 0.0249], ["O", 0.2839, 0.3189, 0.7388], ["Hf", 0.9861, 0.9262, 0.2975], ["Mg", 0.9631, 0.5246, 0.7615], ["O", 0.4203, 0.0176, 0.0451], ["O", 0.3067, 0.6448, 0.3496], ["O", 0.0738, 0.2754, 0.3156], ["Mg", 0.1414, 0.1312, 0.3951], ["O", 0.4261, 0.5224, 0.5833], ["O", 0.7087, 0.4204, 0.5809], ["Mg", 0.6244, 0.8842, 0.6781], ["Mg", 0.7469, 0.8122, 0.3386], ["Mg", 0.3035, 0.7989, 0.6483], ["O", 0.6102, 0.0754, 0.1778], ["O", 0.2085, 0.1298, 0.5566], ["O", 0.0873, 0.1882, 0.7969], ["O", 0.0667, 0.5882, 0.4521]]}, "structure_after_r2scan": {"lattice_angstrom": [[11.458, 0.158, -0.039], [0.158, 11.221, 0.062], [-0.039, 0.062, 10.933]], "sites_fractional": [["O", 0.7352, 0.2254, 0.7416], ["O", 0.5628, 0.3875, 0.8564], ["O", 0.4947, 0.2866, 0.6385], ["O", 0.375, 0.5303, 0.8683], ["Mg", 0.3909, 0.6791, 0.9481], ["Mg", 0.8243, 0.2864, 0.6016], ["Hf", 0.1263, 0.0346, 0.6773], ["Mg", 0.4142, 0.4324, 0.7337], ["O", 0.947, 0.0055, 0.1422], ["Mg", 0.5185, 0.6707, 0.5146], ["O", 0.781, 0.2317, 0.1971], ["Mg", 0.9019, 0.7945, 0.8004], ["Mg", 0.7054, 0.4062, 0.7689], ["O", 0.6579, 0.1401, 0.9554], ["O", 0.9594, 0.382, 0.6265], ["Mg", 0.4357, 0.2462, 0.3019], ["Hf", 0.2629, 0.8273, 0.3794], ["O", 0.8066, 0.7119, 0.9403], ["O", 0.9296, 0.6702, 0.6657], ["Hf", 0.254, 0.2053, 0.8804], ["O", 0.8959, 0.4485, 0.3383], ["Hf", 0.7822, 0.0871, 0.088], ["O", 0.5308, 0.0157, 0.7609], ["Hf", 0.1133, 0.5124, 0.003], ["O", 0.1887, 0.8871, 0.5385], ["O", 0.2661, 0.0387, 0.8031], ["Hf", 0.5407, 0.3985, 0.496], ["Mg", 0.0277, 0.3982, 0.4582], ["O", 0.1847, 0.3836, 0.5349], ["O", 0.0417, 0.6423, 0.8885], ["O", 0.6017, 0.7814, 0.253], ["O", 0.4074, 0.8149, 0.5054], ["O", 0.4998, 0.8043, 0.9828], ["Hf", 0.9612, 0.6214, 0.3028], ["O", 0.2185, 0.6541, 0.5992], ["O", 0.9119, 0.8381, 0.4894], ["O", 0.8963, 0.137, 0.9513], ["O", 0.4464, 0.5601, 0.1057], ["O", 0.4305, 0.219, 0.9137], ["Mg", 0.8309, 0.0785, 0.7991], ["Mg", 0.3226, 0.2584, 0.5667], ["Mg", 0.5737, 0.6105, 0.2191], ["O", 0.1876, 0.91, 0.0382], ["Mg", 0.2957, 0.5933, 0.1817], ["O", 0.0786, 0.4186, 0.85], ["O", 0.3793, 0.3689, 0.4168], ["O", 0.9522, 0.0773, 0.6686], ["O", 0.3841, 0.9054, 0.2667], ["Mg", 0.4077, 0.9383, 0.8745], ["O", 0.8115, 0.6575, 0.4016], ["Mg", 0.1163, 0.3329, 0.6932], ["Hf", 0.5686, 0.1857, 0.7934], ["Mg", 0.9708, 0.2894, 0.9085], ["O", 0.0857, 0.8431, 0.7254], ["O", 0.9665, 0.572, 0.1151], ["O", 0.8041, 0.9873, 0.3247], ["O", 0.6589, 0.9608, 0.49], ["Mg", 0.8738, 0.8316, 0.0539], ["Hf", 0.0617, 0.7415, 0.5601], ["O", 0.5838, 0.549, 0.3916], ["Mg", 0.5189, 0.1558, 0.0586], ["Mg", 0.4945, 0.9393, 0.4192], ["O", 0.7258, 0.9179, 0.0605], ["Hf", 0.8207, 0.5587, 0.0133], ["O", 0.9842, 0.8831, 0.9293], ["O", 0.7004, 0.5133, 0.1348], ["O", 0.2631, 0.3631, 0.011], ["Mg", 0.7533, 0.5013, 0.424], ["O", 0.1648, 0.9728, 0.2916], ["O", 0.1782, 0.475, 0.1986], ["O", 0.0875, 0.7688, 0.3545], ["Mg", 0.0422, 0.0341, 0.9989], ["Hf", 0.6657, 0.1179, 0.3654], ["O", 0.8385, 0.45, 0.8715], ["O", 0.0004, 0.0432, 0.4396], ["Hf", 0.8509, 0.0053, 0.536], ["O", 0.1741, 0.146, 0.0472], ["O", 0.4943, 0.1116, 0.4053], ["O", 0.2874, 0.176, 0.25], ["O", 0.3096, 0.7952, 0.8287], ["Hf", 0.1712, 0.2977, 0.1704], ["Hf", 0.5616, 0.8951, 0.1164], ["Mg", 0.7947, 0.7212, 0.5692], ["Hf", 0.2761, 0.0146, 0.1498], ["Hf", 0.2653, 0.526, 0.4796], ["Hf", 0.4375, 0.4138, 0.9914], ["O", 0.4997, 0.3082, 0.1399], ["O", 0.8955, 0.7788, 0.2236], ["O", 0.0186, 0.3417, 0.0761], ["Mg", 0.6555, 0.3534, 0.1928], ["Hf", 0.1444, 0.7895, 0.9073], ["O", 0.786, 0.1698, 0.4868], ["O", 0.6362, 0.7338, 0.616], ["Mg", 0.9235, 0.3144, 0.2296], ["O", 0.615, 0.3038, 0.36], ["O", 0.7953, 0.9233, 0.7088], ["O", 0.2232, 0.6572, 0.029], ["O", 0.2854, 0.3134, 0.7395], ["Hf", 0.9839, 0.9264, 0.3043], ["Mg", 0.9639, 0.5199, 0.7548], ["O", 0.4225, 0.0155, 0.0472], ["O", 0.306, 0.6515, 0.3454], ["O", 0.0684, 0.2699, 0.3191], ["Mg", 0.1428, 0.1251, 0.3937], ["O", 0.4253, 0.5302, 0.5793], ["O", 0.7041, 0.4266, 0.5831], ["Mg", 0.6292, 0.8997, 0.6664], ["Mg", 0.7529, 0.8161, 0.3276], ["Mg", 0.3031, 0.7934, 0.6524], ["O", 0.6102, 0.0687, 0.1897], ["O", 0.2059, 0.1355, 0.5577], ["O", 0.0921, 0.185, 0.8017], ["O", 0.0664, 0.573, 0.4495]]}, "run_times": ["r²SCAN and HSE06 on the channel's crystal in our DFT code (8 atoms): 40 s on 16 vCPUs (AMD EPYC).", "melt, quench and vibrations of the glass with PET-MAD, 6 runs (113 atoms): 3,678 to 3,972 s each on 4 vCPUs (AMD EPYC).", "r²SCAN relaxation of the glass in our DFT code, 6 runs (113 atoms): 161 to 482 s each on 16 vCPUs (AMD EPYC, Intel Xeon).", "levels of the glass in our DFT code, once with HSE06 and twice with dielectric-dependent PBE0, 6 runs (113 atoms): 420 to 601 s each on 16 vCPUs (AMD EPYC).", "melt and quench of the insulator on the channel with PET-MAD, 10 runs (236 atoms): 1,159 to 1,449 s each on 16 vCPUs (AMD EPYC).", "r²SCAN relaxation of the stack in our DFT code, 10 runs (236 atoms): 202 to 686 s each on 16 vCPUs (AMD EPYC, Intel Xeon)."]}